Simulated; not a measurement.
{"fragment": "Al(C2H5)3", "formula": "AlC6H15", "covered_by": "C2H5*, 3 in the cell, or 3.2 a nm²", "face": "NiAl(110)", "about": "Part of a network of reactions for the thermal atomic layer deposition of NiAl on itself. The slab was cut from the crystal at rev-vdW-DF2's lattice (a = 2.881 Å), and is 6.2 Å thick, with its lowest 50% of atoms held and Al and Ni outermost. In rev-vdW-DF2 it had the lowest surface energy of 8 endings of 5 low-index faces that aren't polar, each in its smallest cell, at chemical potentials midway between those of the film's equilibria with its two neighbouring solids. In rev-vdW-DF2's tests of this slab with Cl, CO and an adatom, a finer k-mesh than the energies' moved an energy of adsorption by up to 0.02 eV (1.2%), a wider cell (where the site was the same) by 0.01 eV (1.1%), and more held layers by 0.04 eV (2.9%), where the percentages are of those energies' mean size.", "method": "Plane-wave PAW DFT in our DFT code. rev-vdW-DF2 made the structures and vibrations, from starts that learned potentials proposed, and r²SCAN+rVV10, optB88-vdW and RPBE are single points on those structures. optB88-vdW is close kin to rev-vdW-DF2, so their agreement shows little. RPBE has no dispersion, so it binds large fragments too weakly, to the slab and to each other. A star marks what is adsorbed. Energies are electronic, with no zero-point energy unless they say so. PET-MAD ran with D3 dispersion. The slab is Al32Ni32, with its lowest 32 atoms held, in a cell of 0.94 nm² by 25 Å, with a dipole correction. Its k-mesh is 2×2 shifted for structures and 3×3 for energies, which are extrapolated from a Gaussian smearing of 0.2 eV. Each energy had a search for lower electronic states. rev-vdW-DF2's also tested for a magnet, and the other methods have spin only where it found one. In a bond or a structure the slab's atoms are marked (s) and the layer's (l), and z is from the slab's highest atom under the layer alone. Atoms count as bonded within 1.22 times the sum of their covalent radii plus 0.1 Å, and hollows of different stacking aren't told apart. Wavenumbers are with the slab held still, so by the reduced mass the stretch of a bond to one of its atoms is too low, by up to about half where that atom is much the lighter. The layer is held still too, so the stretch of a heavy atom's bond to one of its light atoms can be several times too low. The layer's copies are spectators, and whatever the equation names is added to them. Every structure has that same count, which stay whole on the slab but are arranged anew, and its energy is taken against the layer alone, as its own search arranged it, which needn't be the lowest way. What is added can squeeze the spectators into the rest of a small cell, which can cost more than on a wide face at this coverage. Only a metal atom that is added, bare or in a complex, may bond to spectators, and not if one of its ligands is their like. Any other bond to one counts as another species, and so as another step. Whether such a layer would form, or last at a process's temperature, isn't tested here.", "the_layer_alone_in_rev-vdW-DF2": {"copies_by_their_bonds": {"C to 1 Al": 2, "C to 1 Al and 1 Ni": 1}}, "known_errors": ["Against 9 binding energies of H, O and small molecules on Ru, Rh and Ir, derived from measurements, the mean absolute error was 0.33 eV (29% of the mean size) in rev-vdW-DF2, 0.49 (43%) in r²SCAN+rVV10, 0.33 (29%) in optB88-vdW and 0.29 (25%) in RPBE. In rev-vdW-DF2, all of them were too strong. RPBE's error is mostly that of NH₃ and two alkanes, which it binds too weakly or not at all. In rev-vdW-DF2, 7 differences between them of over 0.2 eV (0.61 on average) were 25% off, and 100% had the right sign. So rev-vdW-DF2 missed our pass mark (0.2 eV and 25%, with differences under 50% off and 85% right in sign). Trends between faces are barely tested. No measured case had a halogen, a precursor or a large ligand, or was on Mo or a compound.", "In all 26 whole reactions that were checked against tabulated enthalpies (of metal halides, carbonyls and RuO₄), all four methods put the way from the gaseous precursor to the film too far uphill, by a mean 1.6 to 1.9 eV a molecule (47% to 57% of the mean size). Their spread doesn't show this error, and how it's shared among the steps is unknown.", "That check is of clean faces. Among spectators only two values were checked, water's binding among O on Ru and CO's barrier to burning among O on Rh (with 0.44 of a layer, against the measured 0.5), and the mean absolute error was 0.18 eV (20% of the mean size) in rev-vdW-DF2, 0.33 (37%) in r²SCAN+rVV10, 0.18 (21%) in optB88-vdW and 0.27 (30%) in RPBE. These are too few for a pass.", "A lower arrangement may exist. A fragment that is no step's reactant has seldom had such a start.", "Of 161 random states and tops on covered faces, a search twice as long from another seed found one lower by over 0.1 eV for 29 (18%), by 1.12 eV at most, and only a higher one for 25. It found one for 1 of the 2 that had none.", "In 14 random cases with no spin in the narrower cells, VASP's r²SCAN+rVV10 gave the saddles' heights over their two ends within 0.008 eV of this program's on average (1.0% of their mean size), and 0.04 eV at worst."], "search": "The learned potential PET-MAD relaxed 56 starts, and then 32 changes to the lowest. The starts brought the free molecule down onto the layer or into a hole in it, or took its poses from the clean face, so a lower form may lie behind a barrier. Some were set aside, as it broke up (3 starts); it bonded to a spectator (1 start). Another learned potential relaxed the lowest again. DFT relaxed 6 of the proposed structures.", "reaction": "Al(C2H5)3(g) → Al(C2H5)3*", "its_energy_eV": {"covered": {"rev-vdW-DF2": -1.0, "r²SCAN+rVV10": -1.37, "optB88-vdW": -1.03, "RPBE": 1.24, "range": "2.61 eV, 225% of their mean size (0.37 eV without RPBE)", "signs": "differ, but only by RPBE's"}, "clean": {"rev-vdW-DF2": -1.2, "r²SCAN+rVV10": -1.37, "optB88-vdW": -1.25, "RPBE": 0.16}}, "rise_from_the_clean_face_eV": {"rev-vdW-DF2": 0.2, "r²SCAN+rVV10": 0.0, "optB88-vdW": 0.22, "RPBE": 1.08, "range": "1.08 eV, 288% of their mean size (0.22 eV without RPBE)", "signs": "too near zero to tell"}, "in_rev-vdW-DF2": {"bonded": "Al to 2 Al and 2 Ni; C to 1 Al", "bonded_on_the_clean_face": "Al to 2 Al and 2 Ni; C to 1 Al", "bonds_to_the_slab_Å": {"Al1–Ni(s)": [2.57, 2.9], "Al1–Al(s)": [2.73, 3.15], "C16–Al(s)": [2.32]}, "own_bonds_Å": {"Al1–C2": 2.02, "C2–C5": 1.54, "Al1–C9": 2.02, "C9–C12": 1.53, "Al1–C16": 2.18, "C16–C19": 1.53}, "bader_charge_e": -0.18, "bader_charges_e": {"Al1": 2.08, "C2": -0.62, "C5": 0.03, "C9": -0.59, "C12": 0.03, "C16": -0.79, "C19": 0.02}, "work_function_eV": {"the_layer_alone": 4.41, "with_it": 4.14}, "wavenumbers_cm-1": "49 65 89 98 107 119 130 140 148 165 176 210 216 237 258 267 279 322 377 471 501 566 573 607 881 887 893 922 926 934 967 995 997 1143 1146 1153 1201 1206 1214 1346 1353 1355 1369 1387 1392 1418 1436 1438 1439 1445 1448 2868 2882 2885 2895 2900 2918 2925 2937 2939 2944 2955 2962 2973 2989 3019", "to_the_nearest_spectators_Å": ["H17–H(l) 1.91", "H3–H(l) 2.03", "H22–H(l) 2.36"], "structure_Å": "Al1 0.00 0.00 1.92; C2 1.63 0.86 2.75; H3 2.53 0.35 2.39; H4 1.73 1.89 2.36; C5 1.62 0.86 4.29; H6 0.74 1.38 4.70; H7 1.60 -0.16 4.69; H8 2.51 1.37 4.71; C9 -0.62 -1.55 3.05; H10 -1.60 -1.93 2.70; H11 -0.81 -1.10 4.04; C12 0.35 -2.72 3.20; H13 0.49 -3.26 2.25; H14 1.35 -2.39 3.52; H15 0.01 -3.47 3.94; C16 -1.57 1.46 2.34; H17 -1.73 2.50 2.03; H18 -0.85 1.60 3.18; C19 -2.88 0.90 2.89; H20 -2.77 -0.13 3.25; H21 -3.27 1.50 3.73; H22 -3.66 0.90 2.10; Al(s) -1.41 1.38 0.04; Al(s) 1.99 -0.99 -0.31; Ni(s) 1.09 1.32 -0.43; Ni(s) -0.46 -0.91 -0.44; H(l) -1.36 4.36 1.79; H(l) 4.42 -0.32 2.72; H(l) -5.54 2.28 2.48"}, "run_times": ["a search for a fragment's layers with the learned potential PET-MAD (148 atoms): 3,799 s on 16 vCPUs (AMD EPYC).", "anneals by molecular dynamics, and relaxations with a learned potential, and not DFT (85 atoms): 111 s on one shared H100.", "relaxations with a learned potential, and not DFT, 2 runs (85 to 107 atoms): 1 to 2 s each on one shared H100.", "rev-vdW-DF2 relaxation of a slab in our DFT code, 11 runs (85 to 107 atoms): 68 to 921 s each on 16 vCPUs (AMD EPYC, Intel Xeon).", "rev-vdW-DF2 single point on a slab in our DFT code, with a search for lower electronic states, 7 runs (85 to 107 atoms): 40 to 1,533 s each on 16 vCPUs (AMD EPYC, Intel Xeon).", "a search for a fragment's poses with the learned potential PET-MAD (86 atoms): 946 s on 16 vCPUs (AMD EPYC).", "a search for a fragment's poses among spectators with the learned potential PET-MAD (107 atoms): 856 s on 16 vCPUs (Intel Xeon).", "r²SCAN+rVV10 single point on a slab in our DFT code, with a search for lower electronic states, 4 runs (85 to 107 atoms): 93 to 609 s each on 16 vCPUs (AMD EPYC, Intel Xeon).", "optB88-vdW single point on a slab in our DFT code, with a search for lower electronic states, 4 runs (85 to 107 atoms): 30 to 87 s each on 16 vCPUs (AMD EPYC, Intel Xeon).", "RPBE single point on a slab in our DFT code, with a search for lower electronic states, 4 runs (85 to 107 atoms): 23 to 106 s each on 16 vCPUs (AMD EPYC, Intel Xeon).", "rev-vdW-DF2 force constants of an adsorbate by finite differences in our DFT code, 4 runs (107 atoms): 345 to 642 s each on 16 vCPUs (AMD EPYC).", "rev-vdW-DF2 relaxation with a molecule's height held in our DFT code, with the learned potential PET-MAD choosing the steps, 2 runs (107 atoms): 118 to 198 s each on 16 vCPUs (AMD EPYC)."]}